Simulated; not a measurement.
{"formula": "Cs4KLiGa2F12", "space_group": "R-3m", "property": "band gap under pressure", "method": {"name": "r²SCAN, from cells of slightly less and more volume with the shape and atoms relaxed, at 0 K", "program": "dft", "known_error": "In our tests of r²SCAN on nine mostly stiff crystals without moments, the gap's dE/d ln V was on average 1.0 eV from the measured one and its dE/dP 7 meV per GPa, though a soft crystal's error per GPa can be many times that."}, "notes": ["The remaining notes are on the crystal's structure and ground state.", "The gap of a halide in r²SCAN is typically 25 to 35% too narrow, by our tests."], "structure": {"cell": {"a": 6.311, "c": 30.552}, "sites": [["Cs", "6c", 0, 0, 0.1331], ["Cs", "6c", 0, 0, 0.2862], ["K", "3a", 0, 0, 0], ["Li", "3b", 0, 0, 0.5], ["Ga", "6c", 0, 0, 0.416], ["F", "18h", 0.1369, 0.8631, 0.4556], ["F", "18h", 0.143, 0.857, 0.6181]], "relaxed_in": "r²SCAN", "starting_structure": "a calculated one from the Materials Project"}, "values": {"gap_slope_with_pressure_meV_per_GPa": 162, "gap_slope_with_log_volume_eV": -5.81, "least_direct_gap_slope_with_log_volume_eV": -5.81, "hydrostatic_bulk_modulus_GPa": 35.9}, "ground_state": {"method": "r²SCAN", "program": "dft", "energy_above_hull_meV_per_atom": 0, "band_gap_eV": 7.35, "magnetic_order": "none"}, "notes_on_the_results": {"notes": ["With 2% less and more volume (steps of 0.02 in ln V), and the shape and atoms relaxed, the pressure changes by +0.76 and −0.68 GPa, which is a bulk modulus of 35.9 GPa. Each 1% of volume changes a by 0.36% and c by 0.28%.", "The r²SCAN gap changes by +118 meV when squeezed and by −115 meV when stretched, so dE/d ln V is −5.81 eV and dE/dP is 161.9 meV per GPa.", "The gap stays direct, so the least direct gap has nearly the same slope."]}, "run_times": {"this_property": ["r²SCAN relaxation in a fixed cell, 5 runs (20 atoms, 108 k-points): from 7 s (1 step) to 14 s (4 steps) on 16 vCPUs, summing to 58 s.", "r²SCAN single point with band energies, 3 runs (20 atoms, bands at 20 k-points): from 19 s (32 k-points) to 19 s (36 k-points) on 4 vCPUs (AMD EPYC), summing to 57 s.", "Together these used 19 vCPU-minutes."]}}